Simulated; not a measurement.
{"formula": "Mn2VO5", "space_group": "C2/c", "property": "magnetic ground state among collinear orders", "method": {"name": "r²SCAN+U (U = 1.7 eV on Mn and 1 eV on V)", "program": "dft", "known_error": "On oxides and halides with a U in our tests, it told rightly whether a magnet has a net moment or is an antiferromagnet in 158 of 184, missed measured ordered moments by 0.3 μB on average, and gave an order to 10 of 11 that really have none. Its competing phases and elements may have used one too. Put on one zero, their energies agreed within 0.13 meV per atom in nine of ten, but about one magnetic run in fifty ended in another state."}, "notes": ["The moments are spins alone, and a site's is that within a sphere whose radius is about 0.4 of its atom's shortest bond.", "A label such as Mn1 counts that element's sites, in the structure's order.", "In our tests on oxides, the gap in r²SCAN with a U missed measured ones by 0.5 eV on average, and was about as often too wide as too narrow."], "caution": "Some of these results are doubtful; see the notes after them.", "values": {"magnetic_order": "antiferromagnetic", "kind_of_order_is_decided_in_this_method": true, "net_moment_μB_per_formula_unit": 0.0, "site_moments_μB": {"Mn1": [3.4, -3.4], "Mn2": [4.11, -4.11]}, "list_of_orders": [{"order": "the ground state's order (spins opposed in all of the Mn1–Mn2 pairs at 2.83 Å, all of the Mn1–Mn1 pairs at 3.59 Å and all of the Mn2–Mn2 pairs at 5.48 Å)", "energy_meV_per_magnetic_atom": -10.9}, {"order": "spins opposed in all of the Mn1–Mn2 pairs at 2.83 Å, half of the Mn1–Mn1 pairs at 3.59 Å and half of the Mn2–Mn2 pairs at 5.48 Å", "energy_meV_per_magnetic_atom": -6.6}, {"order": "spins opposed in half of the Mn1–Mn2 pairs at 2.83 Å, half of the Mn1–Mn1 pairs at 3.59 Å and half of the Mn2–Mn2 pairs at 5.48 Å", "energy_meV_per_magnetic_atom": -4.5}, {"order": "parallel spins", "energy_meV_per_magnetic_atom": 0}]}, "structure": {"cell": {"a": 7.706, "b": 8.265, "c": 7.169, "beta": 120.38}, "sites": [["Mn", "4a", 0, 0, 0], ["Mn", "4c", 0.25, 0.25, 0], ["V", "4e", 0, 0.3857, 0.25], ["O", "4e", 0, 0.9052, 0.25], ["O", "8f", 0.0181, 0.2627, 0.072], ["O", "8f", 0.2086, 0.4884, 0.8657]], "relaxed_in": "r²SCAN+U (U = 1.7 eV on Mn and 1 eV on V)", "starting_structure": "a calculated one from the Alexandria database"}, "ground_state": {"method": "r²SCAN+U", "program": "dft", "energy_above_hull_meV_per_atom": 35}, "notes_on_the_results": {"notes": ["By their coarse meshes of k-points, the list's energies can be several meV off.", "Spins are opposed in all of the Mn1–Mn2 pairs at 2.83 Å and in all of the Mn1–Mn1 pairs at 3.58 Å.", "This is the lowest state found from 14 collinear starts. The list's distances and energies, per Mn, are from rougher runs with fewer k-points, on the structure relaxed from parallel spins. With the two compared states relaxed and with the full k-points, this state lies 12.5 meV per Mn below parallel spins. The list leaves out further states, from −3.6 up.", "The electrons with a U may settle in several states, and this is the lowest that a search found in this cell."]}}